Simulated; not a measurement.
{"formula": "Ta2CSb2", "space_group": "R-3m", "property": "plasma frequency and Fermi velocity", "method": {"name": "r²SCAN+rVV10", "program": "The DFT code and BoltzTraP2 26.3.1", "known_error": "In our tests on 28 metals, its plasma frequencies missed the measured ones by 13% in the median and were mostly too high, most of all in the magnets Fe and FeSn, at 1.7 and 2.6 times the measured."}, "notes": ["BoltzTraP2 interpolated the bands from 198 irreducible k-points. The sums over the Fermi surface are at 300 K, without spin–orbit coupling. The plasma frequency is Drude's, unscreened. All electrons are taken to have one mean free path λ, which isn't calculated. Correlations that make electrons heavier are left out."], "structure": {"cell": {"a": 3.238, "c": 32.384}, "sites": [["Ta", "6c", 0, 0, 0.3686], ["C", "3a", 0, 0, 0], ["Sb", "6c", 0, 0, 0.2268]], "relaxed_in": "r²SCAN+rVV10", "starting_structure": "a calculated one, made by putting other elements into a structure from the Materials Project or the Crystallography Open Database and relaxing it with the learned potential PET-OMat"}, "values": {"plasma_frequency_eV": 5.2, "rms_fermi_velocity_1e5_m_per_s": 7.03, "resistivity_times_mean_free_path_1e-16_ohm_m2": 14.2, "lowest_plasma_frequency_eV": 1.06, "highest_plasma_frequency_eV": 6.32, "resistivity_times_mean_free_path_along_best_axis_1e-16_ohm_m2": 9.71, "resistivity_times_mean_free_path_along_worst_axis_1e-16_ohm_m2": 216}, "ground_state": {"method": "r²SCAN+rVV10", "program": "dft", "energy_above_hull_meV_per_atom": 91, "magnetic_order": "none"}, "notes_on_the_results": {"notes": ["The plasma frequency is 6.32 eV in the ab plane and 1.06 along c, with a root mean square of 5.20. On their own k-mesh, these sums have 0.41 states per eV and atom at the Fermi level.", "The resistivity times λ is 9.71 × 10⁻¹⁶ Ω m² in the ab plane and 216 along c, with a harmonic mean of 14.2."]}, "run_times": {"this_property": ["r²SCAN+rVV10 single point with band energies, 2 runs (5 atoms, 432 k-points): 10 s (bands at 198 k-points) and 12 s (bands at 88 k-points) on 4 vCPUs (AMD EPYC).", "r²SCAN+rVV10 single point with band energies (5 atoms, 432 k-points, bands at 320 k-points): 9 s on 16 vCPUs (AMD EPYC).", "BoltzTraP2, band interpolation and Boltzmann transport, 2 runs (5 atoms, 5 bands): 9 s (88 irreducible k-points) and 10 s (198 irreducible k-points) on 4 vCPUs (AMD EPYC).", "Together these used 5.1 vCPU-minutes."]}}